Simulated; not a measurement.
{"formula": "Ca3ScSn12", "space_group": "P4/mmm", "property": "optical response and colour of a metal", "method": {"name": "r²SCAN", "program": "dft", "known_error": "In our tests on 21 metals, its reflectance near 633 nm missed the measured one by 4 percentage points in the median, but by 19 to 28 in copper, TiN and AuAl₂, and in an earlier test by 38 in VN."}, "notes": ["The spectrum is that of independent particles, without local fields or spin–orbit coupling. The free electrons' damping isn't calculated, but taken as 0.1 eV. The transitions between bands are smeared by 0.1 eV, and their lifetimes, which would smooth peaks and dips, are left out.", "A reflectance is a flat surface's at normal incidence, and the colour is that of its mirror reflection in daylight. They and ε are means over polarisations. The film is free-standing and has that mean ε, and the sunlight is AM1.5G. The sphere is far smaller than the wavelength, and a value for a range is a mean over photon energy.", "The lowest plasmon is taken as the first energy at which ε₁ rises through zero with an ε₂ under 2, or under 5 if that zero is sharp. The strongest peak of energy loss can lie far higher. Over 8 eV ε₁ often grazes zero, so the plasmon can be many eV wide, and another zero could have counted. Its energy hasn't been tested against measurement.", "The remaining notes are on the crystal's structure and ground state.", "r²SCAN puts grey tin, the reference for Sn, about 0.1 eV per atom too far below white tin, the metal (against the real difference in Mehl et al., arXiv:2010.07168). So a metal's formation energy can be about 0.1 eV too high for each Sn atom, as our fit to measured intermetallics also finds, with a wide scatter. That changes its energy above the hull only where elemental Sn is a competing phase."], "structure": {"cell": {"a": 4.714, "c": 18.718}, "sites": [["Ca", "1a", 0, 0, 0], ["Ca", "2g", 0, 0, 0.2551], ["Sc", "1b", 0, 0, 0.5], ["Sn", "1c", 0.5, 0.5, 0], ["Sn", "1d", 0.5, 0.5, 0.5], ["Sn", "2h", 0.5, 0.5, 0.2527], ["Sn", "4i", 0, 0.5, 0.1268], ["Sn", "4i", 0, 0.5, 0.3817]], "relaxed_in": "r²SCAN", "starting_structure": "a calculated one from the Alexandria database"}, "values": {"unscreened_plasma_energy_of_free_electrons_eV": 4.78, "least_unscreened_plasma_energy_over_polarisations_eV": 4.58, "polarisation_of_plasmon_and_onset": "none, as they are those of the mean ε", "lowest_plasmon_eV": 13.41, "interband_onset_eV": null, "reflectance_percent": {"450 nm": 75, "550 nm": 80, "633 nm": 80, "650 nm": 81}, "permittivity_at_633_nm": {"ε1": -28, "ε2": 23}, "interband_ε2": {"0.5 eV": 154, "0.75 eV": 110, "1 eV": 84, "1.25 eV": 52, "1.5 eV": 39, "2 eV": 21, "3 eV": 9.2, "5 eV": 5.6}, "plasmonic_quality_−ε1/ε2_at_633_nm": 1.2, "colour_CIELAB": {"L*": 92, "a*": -1, "b*": 3, "C*": 3}, "sunlight_absorbed_by_an_opaque_piece_percent": 20, "daylight_through_a_10_nm_film_percent": 17, "width_of_hyperbolic_range_eV": 0.0, "absorption_of_a_small_sphere_in_water_um2_per_um3": {"400 to 700 nm": 9.9, "700 to 1350 nm": 1.9}, "mean_interband_ε2_from_800_to_2500_nm": 82}, "ground_state": {"method": "r²SCAN", "program": "dft", "energy_above_hull_meV_per_atom": 71, "magnetic_order": "none"}, "notes_on_the_results": {"notes": ["The free electrons' plasma energy is 4.78 eV (4.9 across c and 4.6 along c). With the transitions between bands, the lowest plasmon lies at 13.41 eV, where the mean ε₁ rises through zero and ε₂, with the free electrons' part, is 0.15.", "The mean ε₂ of the transitions between bands is already over 1 at 0.3 eV, the lowest energy that is looked at, so no onset is given. A clear window, in which it stays under 1 just above the plasmon, is looked for only where the plasmon lies under 5 eV.", "The absorption of a small sphere of it in water has no strong, clear peak between 0.5 and 5 eV, but rises to 85 μm² per μm³ by 5 eV. The sphere's plasmon needs ε₁ near −3.5 and a small ε₂."]}, "run_times": {"this_property": ["r²SCAN single point with independent-particle optics (16 atoms, 243 k-points, 240 bands, k·p interpolation between the k-points): 64 s on 16 vCPUs (AMD EPYC)."]}}